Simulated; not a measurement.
{"formula": "Gd2MgTiO6", "space_group": "P2_1/c", "property": "band gap", "method": {"name": "HSE06, without phonons or spin–orbit coupling", "program": "dft", "known_error": "In our tests on 35 oxides of early transition metals to which it gave over 4 eV, HSE06's gap was always wider than the measured one, mostly an edge of absorption, by 1.0 eV on average."}, "notes": ["HSE06 with spin–orbit coupling isn't set up here for magnets.", "Coordinates of k are in the reciprocal axes of the conventional cell.", "The remaining notes are on the crystal's structure and ground state.", "r²SCAN can choose the wrong magnetic order, or give one to a crystal that really has none."], "structure": {"cell": {"a": 5.354, "b": 5.606, "c": 9.35, "beta": 124.75}, "sites": [["Gd", "4e", 0.2332, 0.0617, 0.7487], ["Mg", "2a", 0, 0, 0], ["Ti", "2d", 0.5, 0, 0.5], ["O", "4e", 0.1529, 0.1915, 0.4482], ["O", "4e", 0.2543, 0.707, 0.4436], ["O", "4e", 0.3605, 0.0359, 0.2566]], "relaxed_in": "r²SCAN", "starting_structure": "a calculated one from the Open Quantum Materials Database"}, "values": {"band_gap_eV": 5.01, "gap_type": "indirect", "valence_top_at": "Γ", "conduction_bottom_at": "zone-boundary point k = (0.5, 0, 0)", "least_direct_gap_eV": 5.09, "least_direct_gap_at": "Γ", "band_gap_with_spin_orbit_eV": null}, "ground_state": {"method": "r²SCAN", "program": "dft", "energy_above_hull_meV_per_atom": 0, "band_gap_eV": 3.8, "magnetic_order": "antiferromagnetic"}, "run_times": {"this_property": ["HSE06 single point with band energies (20 atoms, 24 k-points, bands at 6 k-points, spin-polarised): 35 s on 16 vCPUs (AMD EPYC)."]}}